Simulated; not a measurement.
{"reaction": "Ge(OMe)4 + H2O → Ge(OH)(OMe)3 + MeOH", "what": "Exchange of OMe in tetramethoxygermane with H2O, in the gas", "ligands": {"OMe": "methoxo", "OH": "hydroxo"}, "about": "Each species is calculated as one uncharged molecule in vacuum, in its lowest form found, whatever its form in a real solid, liquid or vapour. Molecules are chosen to fill series, and some have never been made.", "series": ["Exchange of OMe in M(OMe)4 with H2O, in the gas", "Exchange of X in GeX4 with H2O, in the gas", "Exchange of OMe in Ge(OMe)4 with a co-reactant, in the gas"], "method": {"program": "The DFT code, in Gaussian basis sets, with all electrons and scalar relativity (X2C).", "structures": "Shapes, conformers and spins were searched with the learned potential OrbMol-v2. The lowest few of each spin were then relaxed in PBE0-D3(BJ), which also gave the harmonic vibrations. That used x2c-TZVPPall on C and H, and the energies' basis on other atoms.", "energies": "Single points on those structures, each with a search for lower electronic states, in x2c-TZVPPall (quadruple zeta from K on) with added diffuse functions, and with no counterpoise correction. Open shells are unrestricted, and so is a singlet where that lowers it. Each species has the spin that is lowest in ωB97M-V, which is the main method. ωB97M(2) is a double hybrid.", "CCSD(T)": "On restricted Hartree–Fock orbitals, in x2c-TZVPPall, plus MP2's change on going to x2c-QZVPPall with added diffuse functions. Hf to Hg instead have cc-pwCVTZ-PP and cc-pwCVQZ-PP, with core potentials. The valence is correlated, with any shells just under it, and the rest is frozen. It isn't extrapolated to a complete basis.", "thermal_terms": "An ideal gas at 1 bar, of rigid rotors with PBE0-D3(BJ)'s unscaled harmonic vibrations. The entropy of modes under about 100 cm⁻¹ is damped by Grimme's formula. Only one conformer counts, so entropies and free energies of floppy molecules are rough. All the methods share these terms, and the spin–orbit shift.", "charges_and_bond_orders": "Intrinsic charges and spin populations come from the DFT code's own form of intrinsic atomic orbitals, and bond orders are Wiberg–Mayer indices in similar orbitals.", "spin_orbit_coupling": "Only degenerate radicals' first-order lowering is counted, from their PBE0 orbitals, or for a free atom from the DFT code's built-in PBE atom."}, "check_against_measurements": "This reaction counts as unchecked, as the check had too few cases like it. On 30 measured exchange enthalpies (nearly all the mean, per ligand, of replacing all of a centre's halides, methyls or hydrides with HF or water), ωB97M-V is off by a mean of 5 kJ/mol (11%), and passes the marks that were set beforehand.", "check_of_the_search": "Of 139 random reactions that were searched again, with 2.5 times the effort and other random starts, 0 of 263 species and 2 of 32 saddles came out over 4 kJ/mol lower. The largest fall in a barrier was 41 kJ/mol (13%). The reaction enthalpies moved by a mean of 0.1 kJ/mol (0.04%). That leaves out 1 whose repeat hadn't ended.", "products_less_reactants": {"enthalpy_at_298_K_kJ_per_mol": {"ωB97M-V": 1.7, "PBE0-D3(BJ)": 0.6, "r²SCAN-D4": 1.1, "ωB97M(2)": 2.6, "CCSD(T)": 3.9}, "agreement": "The 5 values leave its sign open, as at least one is within 4 kJ/mol of zero. They span 3 kJ/mol.", "its_parts_kJ_per_mol": {"ωB97M-V electronic energy": 0.6, "spin–orbit shift": 0.0, "PBE0-D3(BJ) zero-point energy": 4.1, "heating to 298 K": -3.0}, "PBE0-D3(BJ)_entropy_at_298_K_J_per_mol_K": 28, "ωB97M-V_Gibbs_energy_at_1_bar_kJ_per_mol": {"298 K": -7, "500 K": -14, "700 K": -21}, "D3(BJ)_dispersion's_part_of_PBE0's_value_kJ_per_mol": 3.9}, "barrier": {"path": "One step, in the reactant's spin, in which one molecule of the co-reactant binds to the centre, and passes a hydrogen to the leaving ligand's donor atom. No other mechanism was searched, and one may be faster. Any complex of the two reactants isn't calculated here. Where a Lewis acid meets a base such as NH3 or H2O, the barrier from their complex can be higher by 100 kJ/mol or more.", "search": "It's the lowest found in 40 tries with the learned potential OrbMol-v2, refined in PBE0-D3(BJ). Only the potential's own saddle, which lies close by, was followed downhill to both sides.", "check_against_measurements": "This kind of step is unchecked, as the check had no such case. A check on 9 measured activation energies (of β-hydride elimination from alkyls of B, Al and Ga, and of the decay of SiH4, Si2H6 and GeH4) missed its marks, as only 5 gave a saddle in PBE0. With ωB97M-V added for such saddles, 9 of the same cases give one, and ωB97M-V is off by a mean of 10 kJ/mol (6.3%), and most on Si2H6, whose saddle lies under its products. Its changes between like molecules are 83% off, and too few are clear for a verdict.", "from_the_separate_reactants_to_the_saddle_without_tunnelling": {"enthalpy_at_298_K_kJ_per_mol": {"ωB97M-V": 50.9, "PBE0-D3(BJ)": 46.8, "r²SCAN-D4": 35.3, "ωB97M(2)": 54.5, "CCSD(T)": 58.0}, "agreement": "The 5 values agree on its sign. They span 23 kJ/mol, or 45% of ωB97M-V's.", "its_parts_kJ_per_mol": {"ωB97M-V electronic energy": 55.0, "spin–orbit shift": 0.0, "PBE0-D3(BJ) zero-point energy": 3.5, "heating to 298 K": -7.6}, "PBE0-D3(BJ)_entropy_at_298_K_J_per_mol_K": -165, "ωB97M-V_Gibbs_energy_at_1_bar_kJ_per_mol": {"298 K": 100, "500 K": 132, "700 K": 163}, "D3(BJ)_dispersion's_part_of_PBE0's_value_kJ_per_mol": -9.8}, "saddle_in_PBE0-D3(BJ)": {"imaginary_wavenumber_cm⁻¹": 855, "breaking": [{"bond": "O–H", "length_Å": 1.266, "order": 0.37}, {"bond": "Ge–O", "length_Å": 1.965, "order": 0.45}], "forming": [{"bond": "O–H", "length_Å": 1.151, "order": 0.46}, {"bond": "Ge–O", "length_Å": 1.992, "order": 0.44}], "moving_hydrogen's_intrinsic_charge_e": 0.39, "centre's_intrinsic_charge_e": 1.63, "atoms_Å": "Ge 0.000 0.000 0.000; C 2.386 1.439 1.004; O 1.098 1.572 0.426; H 2.327 1.019 2.012; H 2.988 0.777 0.384; H 2.852 2.425 1.049; C 0.226 -2.521 1.152; O -0.269 -1.201 1.269; H -0.134 -3.012 0.244; H 1.317 -2.545 1.142; H -0.138 -3.077 2.018; C 1.799 -0.319 -2.071; O 1.346 -0.815 -0.834; H 2.663 -0.915 -2.374; H 2.113 0.731 -2.006; H 1.030 -0.395 -2.843; C -2.363 0.769 -1.277; O -1.071 0.210 -1.371; H -2.977 0.266 -0.525; H -2.329 1.833 -1.034; H -2.835 0.642 -2.253; O -0.986 1.253 1.194; H 0.177 1.742 1.095; H -1.156 0.774 2.009"}}, "rates": {"method": "Transition-state theory for this one path, with no tunnelling or recrossing, for a free precursor molecule in 100 Pa of the co-reactant. It's capped where the step or its reverse would outrun the collisions of hard spheres 5 Å across. Where the two bind by over about 90 kJ/mol, most of the precursor can be held as their complex, and reacts more slowly than this. It's the forward rate alone, in the high-pressure limit, so a small molecule at a reactor's pressure can be far slower, and a surface far faster. The rates aren't checked against measurements, and an error of 10 kJ/mol changes one 8-fold at 300 °C. The methods share their entropies, whose error can be tenfold too, and isn't in the spread.", "200 °C": {"log10_of_the_rate_per_s": {"ωB97M-V": -4.1, "PBE0-D3(BJ)": -3.7, "r²SCAN-D4": -2.4, "ωB97M(2)": -4.5, "CCSD(T)": -4.9}, "spread_across_methods_in_powers_of_ten": 2.5, "in_ωB97M-V": {"set_by": "the saddle", "ΔH_kJ_per_mol": 50, "log10_of_the_prefactor_of_exp(−ΔH/RT)_per_s": 1.4}}, "300 °C": {"log10_of_the_rate_per_s": {"ωB97M-V": -3.0, "PBE0-D3(BJ)": -2.6, "r²SCAN-D4": -1.6, "ωB97M(2)": -3.3, "CCSD(T)": -3.6}, "spread_across_methods_in_powers_of_ten": 2.1, "in_ωB97M-V": {"set_by": "the saddle", "ΔH_kJ_per_mol": 51, "log10_of_the_prefactor_of_exp(−ΔH/RT)_per_s": 1.6}}, "400 °C": {"log10_of_the_rate_per_s": {"ωB97M-V": -2.2, "PBE0-D3(BJ)": -1.9, "r²SCAN-D4": -1.0, "ωB97M(2)": -2.5, "CCSD(T)": -2.7}, "spread_across_methods_in_powers_of_ten": 1.8, "in_ωB97M-V": {"set_by": "the saddle", "ΔH_kJ_per_mol": 51, "log10_of_the_prefactor_of_exp(−ΔH/RT)_per_s": 1.8}}}, "species": [{"species": "Ge(OMe)4", "name": "tetramethoxygermane", "formula": "C4H12GeO4", "spin": "singlet", "starts_relaxed": {"by the learned potential": 32, "by DFT, until clearly higher": 3}, "in_PBE0-D3(BJ)": {"bonds_to_the_centre": [{"ligand": "OMe", "count": 4, "distances_Å": {"Ge–O": 1.749}, "bond_order": 0.78, "relaxed_force_constant_N_per_m": 413, "ligand's_intrinsic_charge_e": -0.42}], "angles_degrees": {"O–Ge–O": [107, 114]}, "centre's_charge_e": {"intrinsic": 1.67, "Bader": 2.49}, "dipole_moment_D": 0.04, "highest_filled_level_eV": -8.12, "orbital_gap_eV": 7.87, "zero_point_energy_kJ_per_mol": 443.4, "entropy_at_298_K_J_per_mol_K": 492, "strongest_harmonic_infrared_bands_[cm⁻¹,km/mol]": [[680, 215], [1105, 860], [3023, 248], [3092, 109], [3122, 96]], "atoms_Å": "Ge 0.000 0.000 0.000; C -1.197 -0.711 2.353; O -0.391 -1.138 1.269; H -1.298 -1.555 3.037; H -0.740 0.125 2.889; H -2.196 -0.412 2.020; C -1.924 -0.510 -1.874; O -1.359 0.453 -1.002; H -1.185 -0.894 -2.583; H -2.352 -1.352 -1.322; H -2.723 -0.019 -2.430; C 2.295 -1.417 -0.462; O 1.173 -0.774 -1.039; H 2.931 -0.710 0.080; H 2.875 -1.852 -1.276; H 1.994 -2.215 0.223; C 0.782 2.621 -0.007; O 0.577 1.458 0.774; H 1.571 2.474 -0.752; H -0.132 2.929 -0.521; H 1.091 3.419 0.670"}}, {"species": "H2O", "name": "water", "formula": "H2O", "smiles": "O", "spin": "singlet"}, {"species": "Ge(OH)(OMe)3", "name": "hydroxytrimethoxygermane", "formula": "C3H10GeO4", "spin": "singlet", "starts_relaxed": {"by the learned potential": 32, "by DFT, until clearly higher": 2}, "in_PBE0-D3(BJ)": {"bonds_to_the_centre": [{"ligand": "OH", "count": 1, "distances_Å": {"Ge–O": 1.753}, "bond_order": 0.8, "relaxed_force_constant_N_per_m": 416, "ligand's_intrinsic_charge_e": -0.42}, {"ligand": "OMe", "count": 3, "distances_Å": {"Ge–O": 1.746}, "bond_order": 0.78, "relaxed_force_constant_N_per_m": 417, "ligand's_intrinsic_charge_e": -0.42}], "angles_degrees": {"O–Ge–O": [106, 107, 108, 115]}, "centre's_charge_e": {"intrinsic": 1.68, "Bader": 2.5}, "dipole_moment_D": 0.48, "highest_filled_level_eV": -8.16, "orbital_gap_eV": 7.71, "zero_point_energy_kJ_per_mol": 369.0, "entropy_at_298_K_J_per_mol_K": 470, "strongest_harmonic_infrared_bands_[cm⁻¹,km/mol]": [[678, 193], [736, 117], [929, 126], [1105, 566], [3024, 180]], "atoms_Å": "Ge 0.000 0.000 0.000; O -1.624 -0.472 -0.460; H -2.049 0.200 -0.996; C 1.562 -1.879 -1.231; O 1.246 -0.503 -1.114; H 0.716 -2.454 -1.619; H 1.869 -2.304 -0.272; H 2.391 -1.964 -1.935; C 1.242 2.427 0.217; O 0.010 1.748 0.045; H 1.704 2.187 1.179; H 1.031 3.497 0.191; H 1.948 2.187 -0.582; C -0.576 -0.693 2.584; O 0.363 -0.772 1.527; H -1.549 -1.096 2.292; H -0.184 -1.285 3.412; H -0.711 0.337 2.928"}}, {"species": "MeOH", "name": "methanol", "formula": "CH4O", "smiles": "CO", "spin": "singlet"}], "run_times": ["search over shapes, conformers and spins, with the learned potential OrbMol-v2, 4 runs (3 to 21 atoms): 13 to 188 s each on 4 vCPUs (AMD EPYC).", "PBE0-D3(BJ) relaxations and vibrations, in the DFT code, 2 runs (18 to 21 atoms): 185 to 301 s each on 8 vCPUs (AMD EPYC).", "single points in four functionals, with PBE0's charges and bond orders, in the DFT code, 3 runs (18 to 24 atoms): 97 to 207 s each on 8 vCPUs (AMD EPYC).", "PBE0-D3(BJ) relaxations and vibrations, in the DFT code, 2 runs (3 to 6 atoms): 7 to 16 s each on 4 vCPUs (AMD EPYC).", "single points in four functionals, with PBE0's charges and bond orders, in the DFT code, 2 runs (3 to 6 atoms): 13 to 20 s each on 4 vCPUs (AMD EPYC).", "CCSD(T) in a triple-zeta basis, and MP2 in a quadruple-zeta one, in the DFT code (21 atoms): 414 s on 32 vCPUs (AMD EPYC).", "CCSD(T) in a triple-zeta basis, and MP2 in a quadruple-zeta one, in the DFT code, 2 runs (3 to 6 atoms): 3 to 5 s each on 4 vCPUs (AMD EPYC).", "CCSD(T) in a triple-zeta basis, and MP2 in a quadruple-zeta one, in the DFT code (18 atoms): 443 s on 16 vCPUs (AMD EPYC).", "search for the saddle point, with the learned potential OrbMol-v2 (24 atoms): 730 s on 4 vCPUs (AMD EPYC).", "PBE0-D3(BJ) saddle search and vibrations, in the DFT code (24 atoms): 244 s on 8 vCPUs (AMD EPYC).", "CCSD(T) in a triple-zeta basis, and MP2 in a quadruple-zeta one, in the DFT code (24 atoms): 29 s on one H100."]}